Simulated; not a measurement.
{"step": "Ru(EtCp)(dmpd)* → Ru(cyclo[C(CH2CH3)CCHCHCH])(dmpd)* + H*", "covered_by": "O*, 10 in the cell, or 5.9 a nm²", "abbreviations": {"dmpd": "2,4-dimethylpentadienyl, C7H11", "EtCp": "ethylcyclopentadienyl, C7H9"}, "face": "Ru(10-15)", "about": "Part of a network of reactions for the thermal atomic layer deposition of Ru on itself. The slab was cut from the crystal at rev-vdW-DF2's lattice (a = 2.711, c = 4.276 Å), and is 7.2 Å thick, with its lowest 50% of atoms held. It has narrow (0001) terraces, between steps of both close-packed sorts. In rev-vdW-DF2's tests of this slab with Cl, CO and an adatom, a finer k-mesh than the energies' moved an energy of adsorption by up to 0.01 eV (0.6%), a wider cell (where the site was the same) by 0.01 eV (0.6%), and more held layers by 0.13 eV (7.0%), where the percentages are of those energies' mean size.", "method": "Plane-wave PAW DFT in our DFT code. rev-vdW-DF2 made the structures and vibrations, from starts that learned potentials proposed, and r²SCAN+rVV10, optB88-vdW and RPBE are single points on those structures. optB88-vdW is close kin to rev-vdW-DF2, so their agreement shows little. RPBE has no dispersion, so it binds large fragments too weakly, to the slab and to each other. A star marks what is adsorbed. Energies are electronic, with no zero-point energy unless they say so. PET-MAD ran with D3 dispersion. The slab is Ru100, with its lowest 50 atoms held, in a cell of 1.69 nm² by 25 Å, with a dipole correction. Its k-mesh is 2×2 shifted for structures and 2×2 shifted for energies, which are extrapolated from a Gaussian smearing of 0.2 eV. Each energy had a search for lower electronic states. rev-vdW-DF2's also tested for a magnet, and the other methods have spin only where it found one. In a bond or a structure the slab's atoms are marked (s) and the layer's (l), and z is from the slab's highest atom under the layer alone. Atoms count as bonded within 1.22 times the sum of their covalent radii plus 0.1 Å, and hollows of different stacking aren't told apart. Wavenumbers are with the slab held still, so by the reduced mass the stretch of a bond to one of its atoms is too low, by up to about half where that atom is much the lighter. The layer is held still too, so the stretch of a heavy atom's bond to one of its light atoms can be several times too low. The layer's copies are spectators, and whatever the equation names is added to them. Every structure has that same count, which stay whole on the slab but are arranged anew, and its energy is taken against the layer alone, as its own search arranged it, which needn't be the lowest way. What is added can squeeze the spectators into the rest of a small cell, which can cost more than on a wide face at this coverage. Only a metal atom that is added, bare or in a complex, may bond to spectators, and not if one of its ligands is their like. Any other bond to one counts as another species, and so as another step. Whether such a layer would form, or last at a process's temperature, isn't tested here. Each reactant and product is at its lowest found, in a cell of its own with the whole layer. But Ru(EtCp)(dmpd)* was sought by landing the free molecule, so a lower form may lie behind a barrier. A path may pass through such a form, and the values still count from the given one.", "the_layer_alone_in_rev-vdW-DF2": {"copies_by_their_bonds": {"O to 3 Ru": 8, "O to 2 Ru": 2}}, "search": "The learned potential PET-MAD began 18 scans and 40 guesses with the bonds half made, tried tops in 64 further arrangements of the spectators, and refined the lowest. Another search began from a low pose of Ru(EtCp)(dmpd)* that DFT had relaxed. DFT tried only the lowest few paths, and a lower one may exist. Moves between sites, of the spectators too, are taken to be faster than the step.", "known_errors": ["Against 15 barriers of small molecules on Ru, Rh, Ir and NiAl, derived from measurements (three are those of functionals that match molecular beams, one of them RPBE), the mean absolute error was 0.41 eV (46% of the mean size) in rev-vdW-DF2, 0.50 (55%) in r²SCAN+rVV10, 0.35 (39%) in optB88-vdW and 0.16 (18%) in RPBE. On average rev-vdW-DF2 put the 7 from the gas 0.56 eV (77%) too low, the 5 splittings on the surface 0.29 eV (31%) too low and the 3 recombinations 0.28 eV (22%) too high. In rev-vdW-DF2, 29 differences between them of over 0.2 eV (0.87 on average) were 58% off, and 86% had the right sign. So rev-vdW-DF2 missed our pass mark (0.2 eV and 25%, with differences under 50% off and 85% right in sign). RPBE met it. Trends between faces are barely tested. No measured case had a halogen, a precursor or a large ligand, or was on Mo or a silicide.", "In all 26 whole reactions that were checked against tabulated enthalpies (of metal halides, carbonyls and RuO₄), all four methods put the way from the gaseous precursor to the film too far uphill, by a mean 1.6 to 1.9 eV a molecule (47% to 57% of the mean size). Their spread doesn't show this error, and how it's shared among the steps is unknown.", "That check is of clean faces. Among spectators only two values were checked, water's binding among O on Ru and CO's barrier to burning among O on Rh (with 0.44 of a layer, against the measured 0.5), and the mean absolute error was 0.18 eV (20% of the mean size) in rev-vdW-DF2, 0.33 (37%) in r²SCAN+rVV10, 0.18 (21%) in optB88-vdW and 0.27 (30%) in RPBE. These are too few for a pass.", "A lower arrangement may exist. A fragment that is no step's reactant has seldom had such a start.", "Of 161 random states and tops on covered faces, a search twice as long from another seed found one lower by over 0.1 eV for 29 (18%), by 1.12 eV at most, and only a higher one for 25. It found one for 1 of the 2 that had none.", "In 14 random cases with no spin in the narrower cells, VASP's r²SCAN+rVV10 gave the saddles' heights over their two ends within 0.008 eV of this program's on average (1.0% of their mean size), and 0.04 eV at worst."], "outcome": "The top is a saddle that was converged on DFT's forces, with a negative curvature along its mode. DFT relaxations from its two sides gave the structures before and after it. Those could stop at 0.05 eV/Å, so either may be a shelf and no true minimum.", "top_above_the_reactants_eV": {"covered": {"rev-vdW-DF2": 0.98, "r²SCAN+rVV10": 1.04, "optB88-vdW": 1.06, "RPBE": 1.22, "range": "0.24 eV, 22% of their mean size (0.08 eV without RPBE)"}}, "top_above_the_free_molecule_eV": {"covered": {"rev-vdW-DF2": -2.14, "r²SCAN+rVV10": -2.43, "optB88-vdW": -2.3, "RPBE": 0.86, "range": "3.29 eV, 170% of their mean size (0.29 eV without RPBE)", "signs": "differ, but only by RPBE's"}}, "entrance": "PET-MAD pressed the molecule through the layer onto the slab and lifted it off in several ways, and DFT relaxed only the highest point of the lowest one or two, with the height of its centre held and springs that keep its bonds from stretching far, which can raise it. A point whose layer then moved by over 0.8 Å is passed over, so the easiest way in may be lower. It lay 2.6 Å from the slab, and at -0.72 eV against the free molecule in rev-vdW-DF2. So no clear barrier over the gas was seen, but the potential may hide one further in.", "rates": {"about": "By transition-state theory, at kT/h over the highest in free energy of the top and the two sides, with no tunnelling, diffusion or count of equivalent paths. Where two fragments meet, a constant is per site, and is to be multiplied by both coverages. The adsorbate's atoms vibrate harmonically on a rigid slab, with imaginary modes and those under 50 cm⁻¹ raised to that, which understates the entropy of what is loosely bound. They leave out the layer's own vibrations and the entropy of its arrangements. The products apart have no energy here, so no rise to them is counted.", "°C": [200, 300, 400], "forward": {"rev-vdW-DF2_zero_point_change_to_the_top_eV": -0.21, "rev-vdW-DF2_prefactor_over_the_top_at_300_°C_per_s": "4.3e+12", "log10_rate_constant_per_s": {"rev-vdW-DF2": [4.4, 5.9, 7.0], "r²SCAN+rVV10": [3.7, 5.3, 6.5], "optB88-vdW": [3.5, 5.2, 6.3], "RPBE": [1.8, 3.8, 5.2], "range": [2.6, 2.1, 1.8], "range_without_RPBE": [0.9, 0.7, 0.7]}}, "from_the_gas": {"about": "Of an ideal gas that is trapped at every collision, and then either leaves or takes this step, on 15 sites a nm². It assumes a free way to where the path begins, which may be a ready hole in the layer, so the real chance may be orders of magnitude lower.", "collisions_per_site_and_s_at_10_Pa": [4700.0, 4300.0, 4000.0], "log10_chance_per_collision_if_the_way_in_is_free": {"rev-vdW-DF2": [0.0, 0.0, 0.0], "r²SCAN+rVV10": [0.0, 0.0, 0.0], "optB88-vdW": [0.0, 0.0, 0.0], "RPBE": [-13.3, -11.9, -10.9], "range": [13.3, 11.9, 10.9], "range_without_RPBE": [0.0, 0.0, 0.0]}}}, "in_rev-vdW-DF2": {"apart": {"Ru(EtCp)(dmpd)*": "Ru to 3 Ru; C to 1 Ru (×4)"}, "along_the_path": {"before": {"eV_against_the_top_on_the_structures_mesh": -0.97, "parting_C34–H35_Å": 1.09, "bonded": "Ru to 3 Ru; C to 1 Ru (×4)"}, "top": {"eV_against_the_top_on_the_structures_mesh": 0.0, "parting_C34–H35_Å": 1.54, "bonded": "Ru to 4 Ru; C to 1 Ru (×5); H to 1 Ru"}, "after": {"eV_against_the_top_on_the_structures_mesh": -0.19, "parting_C34–H35_Å": 2.19, "bonded": "Ru to 3 Ru; C to 1 Ru (×5); H to 3 Ru"}}, "at_the_top": {"bonds_to_the_slab_Å": {"Ru1–Ru(s)": [2.55, 2.58, 3.02, 3.12], "C2–Ru(s)": [2.2], "C10–Ru(s)": [2.16], "C12–Ru(s)": [2.35], "C13–Ru(s)": [2.11], "C34–Ru(s)": [2.27], "H35–Ru(s)": [1.76]}, "own_bonds_Å": {"C2–C5": 1.42, "C5–C6": 1.51, "C5–C10": 1.45, "C10–C12": 1.43, "Ru1–C13": 2.44, "C12–C13": 1.48, "Ru1–H15": 1.91, "C13–H15": 1.16, "C12–C16": 1.51, "C20–C24": 1.54, "Ru1–C27": 2.26, "C24–C27": 1.49, "Ru1–C28": 2.22, "C27–C28": 1.43, "Ru1–C30": 2.2, "C28–C30": 1.42, "Ru1–C32": 2.19, "C30–C32": 1.43, "Ru1–C34": 2.3, "C27–C34": 1.46, "C32–C34": 1.46}, "bader_charge_e": -0.0, "bader_charges_e": {"Ru1": 0.4, "C2": -0.14, "C5": -0.04, "C6": 0.02, "C10": -0.14, "C12": -0.07, "C13": -0.23, "C16": 0.03, "C20": 0.03, "C24": 0.06, "C27": -0.07, "C28": -0.1, "C30": -0.09, "C32": -0.1, "C34": -0.23}, "work_function_eV": {"the_layer_alone": 5.87, "with_it": 4.56}, "wavenumbers_cm-1": "849i 46 65 79 96 105 108 141 146 152 165 167 176 189 198 211 214 230 266 301 326 336 356 358 374 382 422 431 441 463 504 555 555 580 599 639 649 742 762 777 795 808 850 860 876 877 885 894 958 959 976 979 996 1001 1010 1027 1033 1039 1040 1106 1126 1180 1193 1212 1222 1242 1277 1282 1294 1329 1340 1341 1352 1353 1360 1363 1398 1415 1419 1429 1431 1439 1443 1448 1457 1464 2384 2922 2923 2929 2946 2979 2982 2996 3003 3016 3019 3021 3028 3032 3048 3059 3106 3127 3143", "to_the_nearest_spectators_Å": ["H25–O(l) 2.09", "H9–O(l) 2.26", "H17–O(l) 2.27"], "structure_Å": "Ru1 0.00 0.00 1.41; C2 0.45 -6.37 1.92; H3 -0.62 -6.50 1.83; H4 0.97 -7.20 2.42; C5 1.02 -5.07 2.09; C6 2.41 -4.95 2.68; H7 3.00 -4.16 2.19; H8 2.29 -4.66 3.74; H9 2.97 -5.89 2.64; C10 0.38 -3.79 1.89; H11 1.07 -2.94 2.01; C12 -1.00 -3.43 1.85; C13 -1.34 -1.99 1.87; H14 -2.35 -1.76 2.23; H15 -0.58 -1.43 2.54; C16 -2.12 -4.38 2.24; H17 -3.09 -3.89 2.14; H18 -1.97 -4.68 3.29; H19 -2.15 -5.29 1.63; C20 3.96 0.51 3.92; H21 4.36 1.35 3.35; H22 3.51 0.90 4.84; H23 4.79 -0.15 4.19; C24 2.92 -0.27 3.09; H25 3.40 -0.72 2.21; H26 2.52 -1.11 3.68; C27 1.78 0.60 2.67; C28 0.58 0.70 3.45; H29 0.37 0.10 4.34; C30 -0.31 1.64 2.85; H31 -1.30 1.94 3.19; C32 0.37 2.14 1.69; H33 -0.02 2.95 1.06; C34 1.69 1.55 1.57; H35 2.09 1.04 0.17; Ru(s) 1.17 -1.74 -0.90; Ru(s) -0.07 0.55 -1.08; Ru(s) -2.47 0.84 -0.10; Ru(s) -1.24 -1.59 -0.20; Ru(s) 1.27 -6.37 -0.12; Ru(s) -0.05 -4.04 -0.21; Ru(s) 3.27 2.35 0.14; O(l) 5.07 -1.44 1.17; O(l) 2.94 -7.09 0.72; O(l) -4.14 -3.28 0.22"}}, "notes": ["On the clean face's lowest proposed path DFT found no saddle, as it only falls towards the products, so there is no top to compare."], "run_times": ["a search for a fragment's layers with the learned potential PET-MAD (140 atoms): 4,876 s on 16 vCPUs (AMD EPYC).", "anneals by molecular dynamics, and relaxations with a learned potential, and not DFT (110 atoms): 48 s on one shared H100.", "relaxations with a learned potential, and not DFT (110 atoms): 1 s on one shared H100.", "rev-vdW-DF2 relaxation of a slab in our DFT code, 5 runs (110 atoms): 116 to 221 s each on 16 vCPUs (AMD EPYC).", "rev-vdW-DF2 single point on a slab in our DFT code, with a search for lower electronic states, 4 runs (110 to 145 atoms): 81 to 1,042 s each on 16 vCPUs (AMD EPYC).", "a search for a fragment's poses with the learned potential PET-MAD (135 atoms): 2,777 s on 16 vCPUs (AMD EPYC).", "a search for a step's saddles with the learned potential PET-MAD, 3 runs (135 to 145 atoms): 1,694 to 2,073 s each on 16 vCPUs (AMD EPYC, Intel Xeon).", "a search for a fragment's poses among spectators with the learned potential PET-MAD (145 atoms): 1,449 s on 16 vCPUs (AMD EPYC).", "rev-vdW-DF2 search for a saddle and its ends in our DFT code, with the learned potential PET-MAD choosing the steps, 2 runs (145 atoms): 2,621 to 3,196 s each on 16 vCPUs (AMD EPYC, Intel Xeon).", "r²SCAN+rVV10 single point on a slab in our DFT code, with a search for lower electronic states, 2 runs (110 to 145 atoms): 335 to 391 s each on 16 vCPUs (AMD EPYC).", "optB88-vdW single point on a slab in our DFT code, with a search for lower electronic states, 2 runs (110 to 145 atoms): 96 to 173 s each on 16 vCPUs (AMD EPYC, Intel Xeon).", "RPBE single point on a slab in our DFT code, with a search for lower electronic states, 2 runs (110 to 145 atoms): 61 to 70 s each on 16 vCPUs (AMD EPYC).", "rev-vdW-DF2 force constants of an adsorbate by finite differences in our DFT code, 6 runs (145 atoms): 1,359 to 2,697 s each on 16 vCPUs (AMD EPYC, Intel Xeon)."]}